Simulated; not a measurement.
{"formula": "Na2ZnSn2S6", "space_group": "Fdd2", "property": "relaxed structure and ground state", "method": {"name": "MS2", "program": "VASP 6.6.1", "in_general": "The crystal is relaxed with density functional theory in VASP, a plane-wave PAW code, using MS2, a meta-GGA functional, with spin. DFT starts from a learned potential's guess (PET-MAD or PET-OMat) where that lies near the starting structure, and from the starting structure too where the guess goes far. A few collinear magnetic orders are tried wherever a moment survives, and the relaxation keeps the starting symmetry unless such an order lowers it. All this is at 0 K, for perfectly ordered crystals, without zero-point energy, spin–orbit coupling, a Hubbard U or long-range dispersion forces. VASP gives the energies, forces and stresses, and our own optimiser moves the atoms and the cell, with the stress corrected for the finite cutoff. In our tests, runs on one structure settled in states up to 0.17 eV per atom apart, and volumes were up to 8% too small."}, "values": {"volume_Å3_per_atom": 25.57, "density_g_per_cm3": 3.19, "formation_energy_eV_per_atom": -0.785, "band_gap_eV": 2.26, "least_direct_gap_eV": 2.26, "magnetic_order": "none"}, "structure": {"cell": {"a": 13.024, "b": 23.607, "c": 7.319}, "sites": [["Na", "16b", 0.0786, 0.2011, 0], ["Zn", "8a", 0, 0, 0.2405], ["Sn", "16b", 0.1212, 0.1117, 0.5109], ["S", "16b", 0.0389, 0.4219, 0.5564], ["S", "16b", 0.057, 0.3642, 0.0704], ["S", "16b", 0.1046, 0.2658, 0.6727]], "relaxed_in": "MS2", "starting_structure": "a measured one from the Crystallography Open Database", "before_relaxation": {"space_group": "Fdd2", "cell": {"a": 12.951, "b": 23.58, "c": 7.285}, "sites": [["Na", "16b", 0.0803, 0.2028, 0], ["Zn", "8a", 0, 0, 0.2381], ["Sn", "16b", 0.1234, 0.1115, 0.511], ["S", "16b", 0.0374, 0.4209, 0.5546], ["S", "16b", 0.0545, 0.364, 0.0696], ["S", "16b", 0.1035, 0.266, 0.6728]]}}, "measured": ["Measured at an unlisted temperature: a = 12.951 Å, b = 23.580 Å and c = 7.285 Å (Yohannan and Vidyasagar, Journal of Solid State Chemistry, 2016; COD 1561496). The relaxed volume is 1.1% larger. In the measured cell, the relaxed fractional coordinates put every atom within 0.05 Å of its measured place."], "notes_on_the_results": {"notes": ["Relaxed Na₂ZnSn₂S₆: space group Fdd2, 22 atoms in the primitive cell, 25.57 Å³ per atom, 3.19 g/cm³", "Neighbours: Na has 5 S (4 at 2.81 to 2.91 and 1 at 3.31 Å) [2 more S at 3.89 to 3.92 Å]. Zn has 4 S (2 at 2.34 and 2 at 2.35 Å) [ZnS₄ tetrahedron]. Sn has 4 S at 2.37 to 2.45 Å [SnS₄ tetrahedron, angles 101 to 116°]. S1 has 1 Zn at 2.34 Å, 1 Sn at 2.37 Å (Zn–S–Sn 102°) and 2 Na at 2.91 and 3.31 Å. S2 has 2 Sn at 2.43 and 2.45 Å (102° apart) and 1 Na at 2.86 Å. S3 has 1 Zn at 2.35 Å, 1 Sn at 2.38 Å (Zn–S–Sn 101°) and 2 Na at 2.81 and 2.86 Å. The shortest Na–Sn distance is 3.63 Å, Zn–Sn 3.66 Å and Sn–Sn 3.79 Å.", "Formation energy: −0.785 eV per atom, from bcc Na (space group Im-3m), hcp Zn (space group P6_3/mmc), white Sn (space group I4_1/amd; MS2 puts this form 43 meV per atom lower than grey Sn) and orthorhombic S₈ (space group Fddd).", "Magnetism: no moments survive from a start with parallel spins.", "Band gap (MS2): 2.26 eV, direct, at Γ."]}, "run_times": {"this_calculation": ["VASP, MS2 single point, 2 runs (22 atoms): 6.9 min (12 k-points, spin-polarised, light settings) and 11 min (48 k-points) on 16 vCPUs (AMD EPYC).", "The learned potential PET-OMat, finite-difference Hessian to precondition DFT's relaxation (22 atoms): 12 s on 4 vCPUs (AMD EPYC).", "VASP, MS2 relaxation (22 atoms, 12 k-points, 3 steps): 17 min on 16 vCPUs (AMD EPYC).", "VASP, MS2 single point with band energies (22 atoms, 20 k-points, bands at 43 k-points): 28 min on 16 vCPUs (AMD EPYC).", "Together these used 17 vCPU-hours."]}}